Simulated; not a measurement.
{"material": "amorphous SiO₂/largely crystalline HfO₂ with an oxide layer of 75% Cs and 25% Mg", "family": "dipole layers between amorphous silica and largely crystalline hafnia", "design": {"dopant": "Cs", "codopant": "Mg", "share": 25}, "added_cations_1e14_per_cm2": {"Cs": 5.44, "Mg": 1.81}, "method": "Learned potentials made this structure. NEP89 quenched the two films, and PET-MAD relaxed them, and then, with every mass set to 25 u, melted the middle of the stack at 5000 K, held it at 3200 K for 4.5 ps, cooled it to 1400 K in 9 ps and then to 100 K, and relaxed it. r²SCAN at 500 eV (PAW, Γ point, dipole correction) then relaxed it for up to 12 steps, towards 0.12 eV/Å. Atoms tagged 0 stayed where the potentials put them, and those tagged 2 moved as one body. The undoped stacks' and crystalline oxides' values were calculated beforehand in the DFT code, with the same PAW files. A threshold shift is the vacuum step of a blank, which is the same stack with a layer of HfO₂, less this stack's.", "check_against_measurements": "This method missed its check: for six elements, differences between mean shifts were 0.32 V off, where 0.25 was allowed and predicting no change gives 0.44. That supports a large change's direction, and not its size. The other quantities are unchecked. No measured shift was compared for Cs.", "limits": "There is no silicon channel, gate metal or fixed charge, and the layer was put at the interface by hand. The potentials have no explicit long-range electrostatics. PET-MAD's energies favour large dipoles more than r²SCAN's do, so it probably exaggerates differences between layers. The slab's free faces can set its gap. The melt's height is fixed by an assumed volume for each oxide, which the added thickness mostly repeats.", "note": "This is one small glass. Its step scatters from glass to glass by 0.6 to 1.2 V, depending on the layer, so only the mean of many is a prediction. A state's shares are as the DFT code divides it among the atoms, and another division would give other shares.", "zero_of_the_shifts": "The blank only adds HfO₂ to HfO₂, which should shift nothing, yet its vacuum step lies 0.26 ± 0.05 V from that of the stack with no layer, for an unknown cause. So the zero of these shifts is unsure by about that much, and those from the blank were mostly more negative than the measured ones.", "threshold_shift_of_all_cells_V": {"mean": -1.752, "standard_error": 0.116, "cells": 122, "mean_from_the_stack_with_no_layer": -1.481}, "r2SCAN": {"vacuum_step_hafnia_less_silica_eV": -0.405, "slab_gap_eV": 3.313, "highest_filled_state_shares": {"O": 0.96, "Si": 0.0, "Hf": 0.04, "Cs": 0.0, "Mg": 0.0}, "lowest_empty_state_shares": {"O": 0.49, "Si": 0.04, "Hf": 0.05, "Cs": 0.33, "Mg": 0.09}, "threshold_shift_V": -0.685, "largest_force_left_eV_per_angstrom": 0.348, "dopants": {"Cs": {"effective_coordination_number": 5.92, "oxygen_bond_angstrom": 3.106, "share_of_its_oxygens_on_Si": 0.71, "share_of_its_oxygens_on_Hf": 0.35}, "Mg": {"effective_coordination_number": 3.3, "oxygen_bond_angstrom": 1.941, "share_of_its_oxygens_on_Si": 0.86, "share_of_its_oxygens_on_Hf": 0.14}}, "Si_O_Si_bridges": 45, "oxygens_on_one_Si": 7, "O_O_bonds": 0}, "structure_from_the_learned_potentials": {"cell_angstrom": [10.5, 10.5, 30.0], "elements": "O O O Si O O Si Si O O O O O O Si O O Si Si O O O Si O O Si Si Si Si O O O Si Si O O O O O O O O O Si O Si O O O O O O Si Si Si O Si O Si O Si O O Si O Si Si O O O O O O O Hf Hf O O O Hf O O O Hf O Hf Hf O O O O Hf O Hf O O Hf O Hf O Hf O O Hf O Hf O O O O O O Hf O O O O Hf Hf Hf O O O O O Hf O Hf O O O Hf Hf Hf O O Hf O Hf O O O O O Cs O Cs Cs Cs Mg O Cs Cs O O Mg O", "tags": "0101010001001100011110011111000000101000011100110011001110000000111100112121111221111222211111112111122221221222211122112221111212112112212211211111111111111", "positions_angstrom": [[1.491, 1.993, 8.817], [2.466, 4.029, 10.392], [9.067, 2.102, 5.311], [5.03, 0.07, 12.836], [9.126, 8.83, 7.469], [2.922, 7.871, 10.345], [10.117, 4.784, 8.193], [3.852, 3.66, 6.48], [1.049, 8.034, 7.536], [4.333, 5.777, 15.1], [8.272, 7.332, 5.469], [5.706, 0.946, 8.038], [7.434, 1.994, 9.943], [0.267, 10.154, 8.969], [5.2, 6.271, 7.095], [8.322, 10.027, 5.274], [3.523, 3.583, 8.04], [0.738, 0.915, 9.815], [2.16, 3.9, 11.991], [0.587, 4.205, 12.22], [7.952, 8.124, 11.292], [2.605, 4.09, 5.568], [10.39, 8.672, 8.472], [2.436, 2.36, 12.454], [9.386, 6.155, 11.8], [8.499, 2.016, 11.223], [6.716, 8.996, 10.693], [9.812, 4.679, 11.344], [1.323, 4.971, 5.942], [8.034, 4.657, 5.665], [4.728, 7.453, 6.089], [4.507, 6.543, 8.542], [7.152, 0.854, 8.789], [3.943, 8.838, 6.385], [5.511, 8.293, 9.915], [4.949, 4.838, 6.39], [10.149, 4.685, 9.771], [9.481, 3.463, 7.489], [6.614, 1.457, 5.592], [8.233, 0.871, 7.57], [0.058, 4.29, 5.203], [7.377, 10.013, 9.642], [3.439, 10.194, 12.486], [4.028, 7.953, 9.249], [1.112, 4.947, 7.571], [1.286, 8.006, 5.923], [9.963, 1.566, 10.62], [1.806, 0.446, 10.94], [4.82, 10.1, 5.958], [6.773, 6.34, 7.356], [8.596, 3.63, 11.582], [10.035, 7.719, 9.719], [9.26, 3.594, 5.872], [5.319, 1.043, 6.448], [2.78, 2.87, 9.268], [5.551, 0.098, 14.334], [3.243, 1.196, 11.544], [9.29, 6.03, 7.554], [9.034, 8.709, 5.844], [0.013, 8.662, 5.195], [8.076, 6.075, 6.472], [2.578, 8.879, 5.534], [1.52, 6.485, 5.446], [8.101, 0.973, 5.947], [6.071, 9.61, 12.046], [2.994, 5.972, 14.102], [9.561, 7.713, 11.278], [0.109, 8.504, 12.179], [3.565, 8.89, 7.964], [4.25, 2.17, 6.052], [4.844, 1.531, 12.167], [8.143, 1.254, 12.591], [6.936, 5.459, 24.099], [7.385, 4.281, 21.034], [4.224, 5.696, 24.198], [1.524, 7.346, 19.415], [0.598, 1.746, 18.845], [3.316, 9.34, 22.138], [4.759, 5.818, 18.288], [4.34, 1.793, 24.238], [8.248, 0.344, 24.241], [8.124, 7.587, 19.871], [6.047, 1.333, 18.262], [9.484, 8.888, 20.436], [2.199, 7.07, 17.549], [7.005, 7.386, 23.412], [1.442, 3.652, 22.629], [5.302, 7.409, 24.631], [0.022, 3.576, 24.218], [7.322, 8.223, 17.102], [0.288, 5.647, 19.07], [7.178, 10.221, 17.807], [2.778, 0.949, 20.814], [1.84, 0.117, 19.283], [8.29, 1.41, 21.852], [7.9, 0.472, 16.099], [9.598, 9.166, 24.034], [0.042, 5.131, 22.185], [4.245, 5.383, 20.355], [7.778, 5.514, 18.619], [9.572, 1.571, 20.292], [8.064, 8.144, 24.805], [8.351, 6.269, 22.267], [9.214, 5.196, 23.792], [5.731, 2.042, 22.805], [4.697, 8.926, 20.589], [2.754, 2.202, 23.156], [4.934, 5.483, 22.384], [0.316, 10.462, 20.908], [2.37, 5.108, 23.635], [3.018, 0.085, 24.398], [8.523, 9.099, 22.323], [6.426, 3.964, 22.65], [5.73, 9.081, 18.841], [2.677, 6.543, 20.949], [2.178, 3.948, 20.71], [10.297, 6.856, 24.278], [4.213, 9.022, 23.868], [3.212, 5.616, 16.856], [6.566, 7.105, 18.588], [4.671, 3.743, 24.713], [5.532, 0.103, 24.358], [8.059, 3.383, 23.697], [9.581, 3.52, 19.828], [0.184, 7.428, 21.033], [8.858, 5.5, 20.332], [5.592, 0.275, 20.889], [9.425, 1.888, 23.575], [2.459, 4.014, 17.714], [0.246, 0.438, 24.186], [5.448, 7.033, 20.421], [4.641, 1.602, 19.697], [6.868, 0.203, 22.732], [1.073, 3.78, 19.121], [8.564, 0.048, 19.294], [2.917, 7.436, 24.094], [1.727, 0.306, 22.665], [2.946, 8.886, 19.544], [1.334, 6.913, 22.887], [5.838, 8.857, 22.465], [0.282, 2.065, 22.029], [4.837, 3.48, 20.283], [0.876, 8.882, 23.001], [3.3, 1.018, 18.301], [0.337, 0.504, 13.645], [2.847, 7.428, 13.499], [3.634, 2.004, 15.675], [7.45, 3.416, 16.986], [6.434, 7.537, 14.317], [2.192, 8.457, 11.993], [3.11, 4.867, 12.852], [10.19, 7.349, 16.108], [5.691, 4.569, 10.6], [3.726, 1.833, 10.069], [0.387, 8.939, 18.832], [7.375, 0.687, 14.295], [1.892, 5.489, 15.2]]}, "structure_after_r2SCAN": {"cell_angstrom": [10.5, 10.5, 30.0], "elements": "O O O Si O O Si Si O O O O O O Si O O Si Si O O O Si O O Si Si Si Si O O O Si Si O O O O O O O O O Si O Si O O O O O O Si Si Si O Si O Si O Si O O Si O Si Si O O O O O O O Hf Hf O O O Hf O O O Hf O Hf Hf O O O O Hf O Hf O O Hf O Hf O Hf O O Hf O Hf O O O O O O Hf O O O O Hf Hf Hf O O O O O Hf O Hf O O O Hf Hf Hf O O Hf O Hf O O O O O Cs O Cs Cs Cs Mg O Cs Cs O O Mg O", "tags": "0101010001001100011110011111000000101000011100110011001110000000111100112121111221111222211111112111122221221222211122112221111212112112212211211111111111111", "positions_angstrom": [[1.491, 1.993, 8.817], [2.434, 4.054, 10.341], [9.067, 2.102, 5.311], [5.048, 0.155, 12.846], [9.126, 8.83, 7.469], [2.847, 7.894, 10.299], [10.117, 4.784, 8.193], [3.852, 3.66, 6.48], [1.049, 8.034, 7.536], [4.63, 6.177, 14.632], [8.272, 7.332, 5.469], [5.706, 0.946, 8.038], [7.439, 2.036, 9.891], [0.281, 10.145, 8.982], [5.2, 6.271, 7.095], [8.322, 10.027, 5.274], [3.523, 3.583, 8.04], [0.745, 0.92, 9.819], [2.163, 3.974, 11.944], [0.603, 4.312, 12.221], [7.876, 8.112, 11.252], [2.605, 4.09, 5.568], [10.39, 8.672, 8.472], [2.406, 2.438, 12.436], [9.376, 6.216, 11.809], [8.528, 2.081, 11.146], [6.665, 9.023, 10.676], [9.819, 4.749, 11.341], [1.323, 4.971, 5.942], [8.034, 4.657, 5.665], [4.728, 7.453, 6.089], [4.507, 6.543, 8.542], [7.152, 0.854, 8.789], [3.943, 8.838, 6.385], [5.456, 8.311, 9.925], [4.949, 4.838, 6.39], [10.149, 4.733, 9.769], [9.481, 3.463, 7.489], [6.614, 1.457, 5.592], [8.233, 0.871, 7.57], [0.058, 4.29, 5.203], [7.362, 10.011, 9.623], [3.458, 10.277, 12.495], [3.992, 7.949, 9.246], [1.112, 4.947, 7.571], [1.286, 8.006, 5.923], [9.979, 1.639, 10.546], [1.799, 0.454, 10.966], [4.82, 10.1, 5.958], [6.773, 6.34, 7.356], [8.611, 3.688, 11.556], [10.002, 7.724, 9.708], [9.26, 3.594, 5.872], [5.319, 1.043, 6.448], [2.777, 2.872, 9.264], [5.641, 0.189, 14.317], [3.232, 1.253, 11.578], [9.29, 6.03, 7.554], [9.034, 8.709, 5.844], [0.013, 8.662, 5.195], [8.076, 6.075, 6.472], [2.578, 8.879, 5.534], [1.52, 6.485, 5.446], [8.101, 0.973, 5.947], [6.047, 9.701, 11.997], [3.114, 6.138, 13.893], [9.5, 7.772, 11.256], [-0.014, 8.654, 12.13], [3.565, 8.89, 7.964], [4.25, 2.17, 6.052], [4.834, 1.636, 12.215], [8.164, 1.294, 12.473], [7.514, 6.051, 23.729], [7.956, 4.902, 20.657], [4.802, 6.288, 23.829], [2.114, 7.938, 19.038], [1.176, 2.343, 18.466], [3.886, 9.937, 21.77], [5.43, 6.358, 17.882], [4.918, 2.385, 23.869], [8.826, 0.936, 23.871], [8.702, 8.168, 19.531], [6.619, 1.933, 17.946], [10.067, 9.475, 20.066], [2.808, 7.573, 17.184], [7.583, 7.978, 23.043], [2.02, 4.244, 22.26], [5.88, 8.001, 24.262], [0.6, 4.168, 23.848], [7.886, 8.788, 16.751], [0.895, 6.214, 18.7], [7.702, 10.788, 17.532], [3.354, 1.545, 20.433], [2.416, 0.7, 18.906], [8.869, 2.002, 21.484], [8.344, 1.007, 15.781], [10.176, 9.759, 23.664], [0.611, 5.717, 21.803], [4.825, 5.944, 20.006], [8.445, 6.12, 18.194], [10.156, 2.158, 19.939], [8.642, 8.736, 24.436], [8.929, 6.861, 21.898], [9.792, 5.788, 23.423], [6.309, 2.635, 22.436], [5.263, 9.494, 20.232], [3.332, 2.795, 22.787], [5.512, 6.075, 22.014], [0.9, 11.045, 20.531], [2.948, 5.701, 23.266], [3.597, 0.677, 24.028], [9.101, 9.692, 21.954], [7.004, 4.557, 22.281], [6.273, 9.64, 18.476], [3.269, 7.134, 20.569], [2.781, 4.549, 20.384], [10.875, 7.448, 23.909], [4.791, 9.615, 23.498], [3.837, 6.106, 16.571], [7.171, 7.663, 18.242], [5.249, 4.336, 24.343], [6.11, 0.696, 23.989], [8.637, 3.975, 23.327], [10.171, 4.108, 19.502], [0.767, 8.01, 20.646], [9.458, 6.085, 19.983], [6.153, 0.852, 20.513], [10.003, 2.48, 23.206], [3.227, 4.565, 17.599], [0.824, 1.03, 23.816], [6.017, 7.6, 20.045], [5.187, 2.196, 19.358], [7.446, 0.795, 22.363], [1.672, 4.357, 18.812], [9.141, 0.633, 18.943], [3.495, 8.028, 23.724], [2.305, 0.899, 22.295], [3.513, 9.468, 19.178], [1.912, 7.506, 22.517], [6.417, 9.449, 22.096], [0.866, 2.654, 21.657], [5.435, 4.054, 19.992], [1.454, 9.475, 22.632], [3.876, 1.57, 17.924], [0.336, 0.614, 13.908], [2.622, 7.528, 13.317], [3.932, 2.596, 15.337], [8.069, 3.942, 16.654], [6.94, 7.769, 14.225], [2.068, 8.653, 11.866], [3.187, 4.957, 12.699], [10.624, 7.479, 15.913], [5.654, 4.622, 10.723], [3.72, 1.851, 10.09], [0.967, 9.516, 18.443], [7.413, 0.915, 14.176], [2.277, 5.542, 15.16]]}, "run_times": ["melt and quench of 2 cells with the learned potential PET-MAD, 64 runs (157 atoms): 2,923 to 5,324 s each on 4 vCPUs (AMD EPYC, Intel Xeon).", "r²SCAN relaxation, 126 runs (157 atoms): 111 to 1,093 s each on 16 vCPUs (AMD EPYC, Intel Xeon).", "HSE06 single point, 4 runs (157 atoms): 379 to 848 s each on 16 vCPUs (AMD EPYC, Intel Xeon)."]}